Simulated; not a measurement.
{"formula": "HfTiO4", "space_group": "P1", "property": "vacancy", "of": {"defect": "Hf vacancy", "site": ["Hf", "1a", 0, 0, 0], "charge": 0}, "method": {"name": "r²SCAN supercell, relaxed in a fixed cell", "program": "dft", "known_error": "In 25 pure metals the vacancy's energy was 0.3 eV from the measured one on average and up to 1.1 eV off, and five vacancies other than O's in compounds with a gap were 0.2 to 1.1 eV too low; no alloy or metallic compound was checked, and of magnetic compounds only two oxides, whose O vacancies were 0.3 and 0.9 eV too high."}, "notes": ["Those differ slightly, which adds to the error of any difference between the runs, and can by itself fail a check.", "It is in a supercell of 96 atoms that repeats every 11.0 Å.", "In the compound the chemical potential of Hf is at most its element's, and wherever it is lower, the vacancy costs less by as much.", "Only the neutral defect was calculated, though in a crystal with a gap a charged one may cost less.", "An element's sites are numbered in the order in which the structure lists them.", "The values leave out spin–orbit coupling.", "The remaining notes are on the crystal's structure and ground state.", "In a wide-gap oxide of Ti, V, Nb, Ta, Mo or W, the gap in r²SCAN is typically 0 to 15% below the measured edge of absorption, by our tests."], "caution": "Some of these results are doubtful; see the notes after them.", "values": {"formation_energy_with_its_atom_put_in_its_element_eV": 14.74, "the_same_with_no_atom_moved_eV": 18.62, "element_as": "hcp Hf (space group P6_3/mmc)", "change_of_net_moment_muB": 2.0}, "structure": {"cell": {"a": 4.753, "b": 5.609, "c": 10.083, "alpha": 90.34, "beta": 91.18, "gamma": 90.11}, "sites": [["Hf", "1a", 0, 0, 0], ["Hf", "1a", 0.004, 0.0089, 0.4955], ["Hf", "1a", 0.0099, 0.3785, 0.7545], ["Hf", "1a", 0.5113, 0.5134, 0.4921], ["Ti", "1a", 0.0044, 0.3795, 0.2435], ["Ti", "1a", 0.5012, 0.8626, 0.7501], ["Ti", "1a", 0.5002, 0.8772, 0.2459], ["Ti", "1a", 0.5044, 0.515, 1.0023], ["O", "1a", 0.2124, 0.3056, 0.4047], ["O", "1a", 0.2282, 0.075, 0.1707], ["O", "1a", 0.2414, 0.2994, 0.9241], ["O", "1a", 0.2514, 0.0775, 0.6676], ["O", "1a", 0.2629, 0.5744, 0.1598], ["O", "1a", 0.2825, 0.5877, 0.659], ["O", "1a", 0.2755, 0.7895, 0.9046], ["O", "1a", 0.297, 0.8061, 0.4044], ["O", "1a", 0.7012, 0.8023, 0.0878], ["O", "1a", 0.7207, 0.5807, 0.8464], ["O", "1a", 0.7338, 0.7962, 0.5942], ["O", "1a", 0.7528, 0.5846, 0.327], ["O", "1a", 0.7567, 0.082, 0.3271], ["O", "1a", 0.77, 0.0725, 0.8292], ["O", "1a", 0.7727, 0.3116, 0.0832], ["O", "1a", 0.7896, 0.2965, 0.5833]], "relaxed_in": "r²SCAN", "starting_structure": "a calculated one from the Materials Project"}, "ground_state": {"method": "r²SCAN", "program": "dft", "energy_above_hull_meV_per_atom": 29, "magnetic_order": "none"}, "notes_on_the_results": {"notes": ["Of the sites that DFT relaxed, the cheapest is Hf1.", "Relaxing moves the nearest atoms: 6 O by between 1.22 Å inwards and 0.22 Å outwards. That counts only the distance from the site, and the whole move is up to 1.77 Å. The distances that shorten by 0.4 Å or more, to under 3.6 Å, are 1 O–O from 3.13 to 1.21 Å, 1 O–Ti from 3.61 to 3.10 Å, 1 O–Ti from 4.94 to 3.29 Å, 1 O–Ti from 4.31 to 3.60 Å, 1 O–O from 3.33 to 2.45 Å, 1 O–O from 2.87 to 2.46 Å and 3 more, which may include new bonds.", "The crystal's gap in r²SCAN is 3.40 eV, and the vacancy leaves 1.0 empty states in it, about 1.6 eV above the valence band, and 1.0 empty states in it, about 2.3 eV above the valence band.", "Many real oxides, nitrides and halides trap a hole on one or two anions beside a cation's vacancy, and a functional without exact exchange tends to spread it. So such a vacancy's empty levels may lie much deeper in the gap, and nothing here shows that it is a shallow acceptor.", "A learned potential (PET-OMat) gave DFT its first guesses. It also pushed the atoms around this vacancy to look for other minima, and the lowest that it reached in that way led DFT to a higher form. 30 further starting structures for DFT, on three of the sites, had a new bond or two between the vacancy's anions, or one anion moved into the empty site. Those gave no clearly lower form. Each guess in which two O had paired was also relaxed with spin on them from its first step. That gave the lowest form. Such a search can miss a still lower form. Also relaxed: Hf3 from a starting structure with spin from the first step on a guess's pair of O, 0.25 eV higher (its largest move is O's 1.98 Å and its shortest new contact is O–O at 1.22 Å); Hf1 from a pushed guess, 0.53 eV higher (its largest move is O's 2.15 Å, its shortest new contact is O–O at 1.39 Å and its highest filled level lies about 1.1 eV above the valence band); Hf1 from a starting structure with an anion in the empty site, 0.70 eV higher (its largest move is O's 1.81 Å, its shortest new contact is O–O at 1.42 Å and its highest filled level lies about 1.1 eV above the valence band); Hf3 from a pushed guess, 0.91 eV higher; Hf3 from a starting structure with an anion in the empty site, 0.93 eV higher; Hf1 from a starting structure with bonded anions, 0.97 eV higher; Hf4 from a pushed guess, 0.99 eV higher; Hf4 from a starting structure with spin from the first step on a guess's pair of O, 0.99 eV higher; Hf2 from a pushed guess, 1.01 eV higher; Hf1 from a starting structure with an anion in the empty site, 1.18 eV higher; Hf1 from a starting structure with bonded anions, 1.25 eV higher; Hf2 from a starting structure with spin from the first step on a guess's pair of O, 1.35 eV higher; and 28 more. Part of that comparison is only on the relaxation's coarser k-points."]}, "run_times": {"this_property": ["The learned potential PET-OMat, relaxations of a supercell with a vacancy (95 atoms, 4 defect positions): 4.7 min on 16 vCPUs (AMD EPYC).", "r²SCAN relaxation in a fixed cell, 46 runs (95 atoms, 8 k-points): from 61 s (12 steps) to 5.5 min (spin-polarised, 15 steps) on 16 vCPUs (AMD EPYC), summing to 1.8 h.", "r²SCAN single point, 85 runs: from 12 s (24 atoms, 108 k-points) to 2.2 min (95 atoms, 8 k-points, spin-polarised) on 16 vCPUs (AMD EPYC), summing to 96 min.", "r²SCAN single point (24 atoms, 32 k-points): 23 s on 4 vCPUs (AMD EPYC).", "r²SCAN single point, 4 runs (95 atoms, 8 k-points, spin-polarised): 4.4 to 11 min each on 16 vCPUs, summing to 27 min.", "r²SCAN relaxation in a fixed cell, 6 runs (8 k-points): from 64 s (96 atoms, 7 steps) to 12 min (95 atoms, spin-polarised, 8 steps) on 16 vCPUs (Intel Xeon), summing to 32 min.", "r²SCAN single point, 4 runs (95 atoms, 8 k-points, spin-polarised): 3.9 to 15 min each on 4 vCPUs (Intel Xeon), summing to 33 min.", "r²SCAN single point (95 atoms, 3×3×3 k-mesh, spin-polarised): 6.2 min on 16 vCPUs (Intel Xeon).", "Together these used 75 vCPU-hours.", "Its runs, timed or not, include those on the perfect crystal, but not any shared ones behind its element's energy."]}}